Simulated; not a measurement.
{"step": "Al(acac)* → Al* + acac*", "abbreviations": {"acac": "acetylacetonate, C5H7O2"}, "face": "CoAl(110)", "about": "Part of a network of reactions for the thermal atomic layer deposition of CoAl on itself. The slab was cut from the crystal at rev-vdW-DF2's lattice (a = 2.839 Å), and is 6.2 Å thick, with its lowest 50% of atoms held and Al and Co outermost. It's the face that NiAl and RhAl have lowest in rev-vdW-DF2, and its surface energy is 5% above that of CoAl's own lowest, (210), at the middle of the film's range of chemical potentials. In rev-vdW-DF2's tests of this slab with Cl, CO and an adatom, a finer k-mesh than the energies' moved an energy of adsorption by up to 0.02 eV (0.8%), a wider cell (where the site was the same) by 0.006 eV (0.3%), and more held layers by 0.04 eV (1.9%), where the percentages are of those energies' mean size. The clean slab has no moment in rev-vdW-DF2, but r²SCAN+rVV10 has a magnetic state that is 41 meV an atom lower, which isn't used.", "method": "Plane-wave PAW DFT in our DFT code. rev-vdW-DF2 made the structures and vibrations, from starts that learned potentials proposed, and r²SCAN+rVV10, optB88-vdW and RPBE are single points on those structures. optB88-vdW is close kin to rev-vdW-DF2, so their agreement shows little, and RPBE has no dispersion, so it binds large fragments too weakly. A star marks what is adsorbed. Each fragment is alone in its cell on a clean face, where a film that grows is crowded and rough. Energies are electronic, with no zero-point energy unless they say so. The slab is Al32Co32, with its lowest 32 atoms held, in a cell of 0.91 nm² by 25 Å, with a dipole correction. Its k-mesh is 2×2 shifted for structures and 3×3 shifted for energies, which are extrapolated from a Gaussian smearing of 0.2 eV. Each energy had a search for lower electronic states. rev-vdW-DF2's also tested for a magnet, and the other methods have spin only where it found one. Wavenumbers are with the slab held still, so by the reduced mass the stretch of a bond to one of its atoms is too low, by up to about half where that atom is much the lighter. Reactants and products are each at their lowest found, and apart, from runs that aren't among those timed here. Atoms count as bonded within 1.22 times the sum of their covalent radii plus 0.1 Å, and hollows of different stacking aren't told apart.", "search": "The learned potential PET-MAD began 32 scans, and refined the lowest, which it also tried at 24 other places. Another learned potential climbed from 32 copies of the lowest tops. DFT tried 2 of the lowest paths, and a lower one may exist. Moves between sites and conformers are taken to be faster than the step. One calculator jumped between all these structures, which is the likely cause of any warning on its trajectory's energy.", "known_errors": ["Against 15 barriers of small molecules on Ru, Rh, Ir and NiAl, derived from measurements (three are those of functionals that match molecular beams, one of them RPBE), the mean absolute error was 0.41 eV (46% of the mean size) in rev-vdW-DF2, 0.50 (55%) in r²SCAN+rVV10, 0.35 (39%) in optB88-vdW and 0.16 (18%) in RPBE. On average rev-vdW-DF2 put the 7 from the gas 0.56 eV (77%) too low, the 5 splittings on the surface 0.29 eV (31%) too low and the 3 recombinations 0.28 eV (22%) too high. In rev-vdW-DF2, 29 differences between them of over 0.2 eV (0.87 on average) were 58% off, and 86% had the right sign. So rev-vdW-DF2 missed our pass mark (0.2 eV and 25%, with differences under 50% off and 85% right in sign). RPBE met it. Trends between faces are barely tested. No measured case had a halogen, a precursor or a large ligand, or was on Mo or a silicide.", "In all 26 whole reactions that were checked against tabulated enthalpies (of metal halides, carbonyls and RuO₄), all four methods put the way from the gaseous precursor to the film too far uphill, by a mean 1.6 to 1.9 eV a molecule (47% to 57% of the mean size). Their spread doesn't show this error, and how it's shared among the steps is unknown.", "A random 162 steps were searched again on PET-MAD alone, about three times as hard and from another seed. In rev-vdW-DF2 its top was over 0.1 eV lower (about 14% of a typical barrier) in 24, and that much higher in 11. Only 10 of the lower ones were converged saddles that lead to the products, and those were at most 0.5 eV lower.", "As a test of the program alone, VASP made r²SCAN+rVV10 single points on the same structures for 1099 steps of smaller fragments without spin. Its barriers differed from our DFT code's by a mean 0.004 eV (0.6% of their mean size), and by at most 0.03."], "outcome": "The top is a saddle that was converged on DFT's forces, with a negative curvature along its mode. DFT relaxations from its two sides gave the structures before and after it. Those could stop at 0.05 eV/Å, so either may be a shelf and no true minimum.", "top_above_the_reactants_eV": {"rev-vdW-DF2": 1.79, "r²SCAN+rVV10": 1.93, "optB88-vdW": 1.78, "RPBE": 2.57, "range": "0.79 eV, 39% of their mean size (0.15 eV without RPBE)"}, "reaction_energy_eV": {"rev-vdW-DF2": 0.86, "r²SCAN+rVV10": 0.79, "optB88-vdW": 1.06, "RPBE": 2.06, "range": "1.27 eV, 106% of their mean size (0.27 eV without RPBE)", "signs": "agree"}, "rates": {"about": "By transition-state theory, at kT/h over the highest in free energy of the top and the two sides, with no tunnelling, diffusion or count of equivalent paths. Where two fragments meet, a constant is per site, and is to be multiplied by both coverages. The adsorbate's atoms vibrate harmonically on a rigid slab, with imaginary modes and those under 50 cm⁻¹ raised to that, which understates the entropy of what is loosely bound.", "°C": [200, 300, 400], "forward": {"rev-vdW-DF2_zero_point_change_to_the_top_eV": -0.07, "rev-vdW-DF2_prefactor_over_the_top_at_300_°C_per_s": "1.9e+12", "log10_rate_constant_per_s": {"rev-vdW-DF2": [-6.1, -2.8, -0.6], "r²SCAN+rVV10": [-7.5, -4.0, -1.6], "optB88-vdW": [-6.0, -2.7, -0.5], "RPBE": [-14.3, -9.7, -6.4], "range": [8.3, 7.0, 5.9], "range_without_RPBE": [1.5, 1.3, 1.1]}}, "backward": {"rev-vdW-DF2_zero_point_change_to_the_top_eV": 0.0, "rev-vdW-DF2_prefactor_over_the_top_at_300_°C_per_s": "3.3e+14", "log10_rate_constant_per_s": {"rev-vdW-DF2": [4.6, 6.4, 7.6], "r²SCAN+rVV10": [2.3, 4.5, 6.1], "optB88-vdW": [6.7, 8.2, 9.2], "RPBE": [9.0, 10.0, 10.8], "range": [6.7, 5.5, 4.7], "range_without_RPBE": [4.4, 3.7, 3.1]}}}, "in_rev-vdW-DF2": {"apart": {"Al(acac)*": "Al to 2 Al and 2 Co", "Al*": "Al to 2 Al and 2 Co", "acac*": "C to 1 Co (×2); O to 1 Al and 1 Co (×2); C to 1 Al and 1 Co"}, "along_the_path": {"before": {"eV_against_the_top_on_the_structures_mesh": -1.77, "parting_Al1–O15_Å": 1.84, "bonded": "Al to 2 Al and 2 Co"}, "top": {"eV_against_the_top_on_the_structures_mesh": 0.0, "parting_Al1–O15_Å": 2.48, "bonded": "Al to 2 Al and 2 Co; O to 1 Al and 1 Co; O to 1 Al"}, "after": {"eV_against_the_top_on_the_structures_mesh": -0.3, "parting_Al1–O15_Å": 3.27, "bonded": "Al to 2 Al and 2 Co; O to 2 Al and 1 Co (×2)"}}, "at_the_top": {"bonds_to_the_slab_Å": {"Al1–Co(s)": [2.32, 2.32], "Al1–Al(s)": [2.69, 2.75], "O7–Al(s)": [1.9], "O7–Co(s)": [2.07], "O15–Al(s)": [1.98]}, "own_bonds_Å": {"C2–C6": 1.49, "C6–O7": 1.32, "C6–C8": 1.39, "C8–C10": 1.4, "C10–C11": 1.49, "C10–O15": 1.3}, "bader_charge_e": -0.22, "bader_charges_e": {"Al1": 0.92, "C2": 0.01, "C6": 0.65, "O7": -1.33, "C8": -0.03, "C10": 0.7, "C11": 0.01, "O15": -1.34}, "work_function_eV": {"clean": 5.0, "with_it": 3.57}, "d_band_centre_of_the_bonded_atoms_when_clean_eV": -0.72, "largest_move_of_a_slab_atom_Å": 0.12, "wavenumbers_cm-1": "103i 43 59 72 111 135 158 166 175 183 194 224 257 279 368 420 473 498 598 622 789 916 929 990 1001 1003 1007 1157 1255 1293 1343 1344 1374 1400 1406 1415 1450 1520 2884 2906 2942 2965 3038 3041 3099", "structure_Å": "Al1 0.00 0.00 1.68; C2 -0.79 4.98 3.29; H3 0.30 4.86 3.26; H4 -1.01 5.87 2.66; H5 -1.12 5.15 4.32; C6 -1.44 3.78 2.69; O7 -1.16 3.54 1.42; C8 -2.29 2.93 3.39; H9 -2.61 3.25 4.38; C10 -2.70 1.66 2.96; C11 -3.70 0.86 3.72; H12 -3.26 -0.12 3.99; H13 -4.55 0.64 3.06; H14 -4.05 1.37 4.63; O15 -2.23 1.07 1.89; Al(s) 1.73 -1.17 -0.10; Al(s) -1.71 1.21 -0.01; Co(s) -0.80 -1.15 -0.17; Co(s) 0.83 1.15 -0.15; Al(s) 0.12 3.47 0.03; Co(s) -2.45 3.60 -0.19"}}, "run_times": ["a search for a fragment's poses with the learned potential PET-MAD (79 atoms): 755 s on 16 vCPUs (AMD EPYC).", "a search for a step's saddles with the learned potential PET-MAD (79 atoms): 2,145 s on 16 vCPUs (AMD EPYC).", "rev-vdW-DF2 search for a saddle and its ends in our DFT code, with the learned potential PET-MAD choosing the steps (79 atoms): 487 s on 16 vCPUs (AMD EPYC).", "rev-vdW-DF2 relaxation of a slab in our DFT code (64 atoms): 17 s on 16 vCPUs (AMD EPYC).", "rev-vdW-DF2 single point on a slab in our DFT code, with a search for lower electronic states, 3 runs (64 to 79 atoms): 11 to 255 s each on 16 vCPUs (AMD EPYC).", "r²SCAN+rVV10 single point on a slab in our DFT code, with a search for lower electronic states, 2 runs (64 to 79 atoms): 66 to 79 s each on 16 vCPUs (AMD EPYC).", "optB88-vdW single point on a slab in our DFT code, with a search for lower electronic states, 2 runs (64 to 79 atoms): 23 to 27 s each on 16 vCPUs (AMD EPYC).", "RPBE single point on a slab in our DFT code, with a search for lower electronic states, 2 runs (64 to 79 atoms): 18 to 81 s each on 16 vCPUs (AMD EPYC, Intel Xeon).", "searches for saddles and their ends with a learned potential, and not DFT (79 atoms): 34 s on one shared H100.", "rev-vdW-DF2 force constants of an adsorbate by finite differences in our DFT code, 3 runs (79 atoms): 233 to 407 s each on 16 vCPUs (AMD EPYC, Intel Xeon)."]}